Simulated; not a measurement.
{"formula": "ZnSnSb2", "space_group": "I-42d", "property": "relaxed structure and ground state", "method": {"name": "HSEsol", "program": "dft", "in_general": "The crystal is relaxed with density functional theory in a plane-wave PAW code, using HSEsol, a hybrid of PBEsol with a quarter of exact exchange at short range, with spin. DFT starts from a learned potential's guess (PET-MAD or PET-OMat) where that lies near the starting structure, and from the starting structure too where the guess goes far. A few collinear magnetic orders are tried wherever a moment survives, and the relaxation keeps the starting symmetry unless such an order lowers it. All this is at 0 K, for perfectly ordered crystals, without zero-point energy, spin–orbit coupling, a Hubbard U or long-range dispersion forces. Here r²SCAN relaxes each crystal first and searches its magnetic orders. HSEsol then relaxes it again on a coarser k-mesh, and its energy is corrected to the usual mesh by the change that r²SCAN shows between the two. In HSE06, where we tested it, that leaves an error of about 2 meV per atom in an insulator, and up to 20 in a metal. Where both functionals give a crystal no moments and a gap of over 0.15 eV, and r²SCAN shows that the coarser mesh displaces its structure, that is corrected in the same way.", "caveats": ["HSEsol keeps HSE06's screening length, which HSE06's authors chose partly by its agreement with 13 solids' measured band gaps, and this crystal may have been among them."]}, "structure": {"cell": {"a": 6.251, "c": 12.544}, "sites": [["Zn", "4a", 0, 0, 0], ["Sn", "4b", 0, 0, 0.5], ["Sb", "8d", 0.2264, 0.25, 0.125]], "relaxed_in": "HSEsol", "starting_structure": "a calculated one from the Materials Project", "before_relaxation": {"space_group": "I-42d", "cell": {"a": 6.312, "c": 12.686}, "sites": [["Zn", "4a", 0, 0, 0], ["Sn", "4b", 0, 0, 0.5], ["Sb", "8d", 0.2242, 0.25, 0.125]]}}, "values": {"volume_Å3_per_atom": 30.63, "density_g_per_cm3": 5.8, "formation_energy_eV_per_atom": -0.098, "band_gap_eV": 0.59, "least_direct_gap_eV": 0.59, "magnetic_order": "none"}, "notes_on_the_results": {"notes": ["Relaxed ZnSnSb₂: space group I-42d, 8 atoms in the primitive cell, 30.63 Å³ per atom, 5.80 g/cm³", "Neighbours: Zn has 4 Sb at 2.63 Å [tetrahedron]. Sn has 4 Sb at 2.80 Å [tetrahedron]. Sb has 2 Zn at 2.63 Å and 2 Sn at 2.80 Å.", "Formation energy: −0.098 eV per atom, from hcp Zn (space group P6_3/mmc), grey Sn (space group Fd-3m) and rhombohedral Sb (space group R-3m).", "Magnetism: no moments.", "r²SCAN had relaxed the crystal to 31.54 Å³ per atom.", "Band gap (HSEsol): 0.59 eV, direct, at Γ. On this structure r²SCAN's gap is 0.35 eV, and direct."]}, "run_times": {"this_calculation": ["r²SCAN single point, 7 runs (8 atoms): from 3 s (75 k-points, light settings) to 18 s (36 k-points, spin-polarised) on 4 vCPUs, summing to 67 s.", "r²SCAN relaxation (8 atoms, 75 k-points, 4 steps): 44 s on 4 vCPUs (Intel Xeon Platinum 8488C).", "HSEsol relaxation (8 atoms, 32 k-points, 5 steps): 2.8 min on 16 vCPUs (AMD EPYC).", "r²SCAN single point with band energies, 4 runs (8 atoms, 5×5×5 k-mesh): from 10 s (bands at 10 k-points) to 23 s (bands at 61 k-points) on 4 vCPUs, summing to 60 s.", "HSEsol single point with band energies (8 atoms, 75 k-points, bands at 3 k-points): 2.9 min on 16 vCPUs (Intel Xeon).", "Together these used 1.7 vCPU-hours."]}}